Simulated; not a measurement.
{"material": "amorphous Si₆₂H₂₂B₁₆ at 1.981 g/cm³", "family": "covalent amorphous films", "design": {"base": "Si", "second": "B", "second_percent": 16, "third": "H", "third_percent": 22, "fourth": null, "fourth_percent": 0, "packing": 89}, "nominal_atomic_percent": {"B": 16.0, "H": 22.0, "Si": 62.0}, "method": "One cell of this glass, which learned potentials quenched from the melt and DFT then relaxed. One cell's values scatter about the glass's. Springs hindered gas molecules from forming while it was hot, and where there is Si they also hinder any O from bonding to C or H. The density is an input. So fast a quench leaves far more dangling bonds than a real film has, and the composition may really crystallise or unmix. VASP then calculated the cells in r²SCAN+rVV10 at one k-point, without spin. A learned potential proposes how the ions follow a strain or a field, and directions in which it slides are pinned. That can leave one cell's modulus a fifth too high. The moduli are Voigt's averages, an upper bound. Neighbours are counted within 0.4 Å of the sum of their covalent radii but not across four-membered rings, and their means are over the atoms other than hydrogen. The mean bond length averages each kind of bond's median, and leaves out bonds to hydrogen. The formation energy is from the elements' crystals and molecules, with no correction. The electrons' responses are plain r²SCAN's. The spectrum is of independent electrons on a finer mesh, with the empty bands raised by HSE06's shift. The index is at 633 nm, from ε∞ in a finite field, with that spectrum's dispersion.", "check_against_measurements": {"summary": "Against measurements on deposited films, at their measured densities, this method's mean error, and its root-mean-square error in a change, were: Young's modulus 15% high and 31% (9 cases, and 4 with no value); index 31% high and 76% (10 cases, and 7 with no value); dielectric constant κ 4% low and 23% (13 cases, and 1 with no value). Over amorphous materials of all sorts, they were 1% high and 2% for 50 bond lengths, and 1% high and 13% for 53 coordination numbers. The index did no better than predicting no change. No formation energy or thermal conductivity was compared.", "properties": {"Young's modulus": {"bar": "missed, with an error in a change of 31%, against a bar of 22% and 143% for predicting no change", "least_change_taken_as_resolved": "37%"}, "dielectric constant κ": {"bar": "missed, with an error in a change of 23%, against a bar of 15% and 40% for predicting no change", "least_change_taken_as_resolved": "27%"}, "mean bond length": {"bar": "missed, with an error in a change of 2.7% among films, against a bar of 2% and 22% for predicting no change", "least_change_taken_as_resolved": "4%"}, "mean coordination number": {"bar": "missed, with an error in a change of 13% (15% among films), against a bar of 10% and 69% for predicting no change", "least_change_taken_as_resolved": "17%"}}, "failed": {"refractive index": "an error in a change of 76%, against a bar of 3.5% and 18% for predicting no change"}}, "atoms_in_the_cell": {"B": 19, "H": 25, "Si": 72}, "density_g_per_cm3": 1.981, "youngs_modulus_gpa": 76.564, "mean_coordination": 4.044, "mean_bond_length_angstrom": 2.255, "formation_energy_ev_per_atom": 0.294, "pressure_gpa": -1.448, "bulk_modulus_gpa": 47.66, "shear_modulus_gpa": 31.067, "hse06_gap_between_levels_at_gamma_ev": 0.235, "failures": ["It gave no response to a field. Its gap in r²SCAN is under 0.25 eV, which is too narrow for a finite field."], "structure_from_the_learned_potential": {"cubic_cell_side_angstrom": 12.36, "positions_angstrom": {"B": [[6.77, 10.538, 11.265], [7.718, 10.392, 8.521], [1.708, 6.26, 6.093], [11.852, 3.503, 2.567], [2.48, 4.779, 6.517], [2.644, 3.861, 8.006], [6.637, 9.72, 7.446], [5.827, 6.447, 0.578], [1.296, 2.294, 10.515], [8.519, 11.791, 8.868], [8.143, 10.559, 10.194], [5.686, 1.561, 9.916], [7.119, 2.539, 9.71], [0.147, 1.474, 9.735], [9.878, 12.276, 5.897], [2.676, 1.51, 3.695], [8.406, 6.818, 7.841], [4.212, 6.513, 0.0], [3.533, 3.469, 6.475]], "H": [[3.559, 10.976, 0.891], [0.584, 3.398, 2.091], [6.796, 11.795, 11.772], [10.869, 0.054, 0.612], [10.29, 10.273, 0.628], [7.602, 11.955, 8.048], [9.243, 10.47, 10.655], [4.682, 2.193, 10.221], [2.404, 1.856, 10.648], [6.176, 7.498, 1.094], [0.902, 6.63, 6.905], [1.725, 1.333, 2.986], [6.917, 10.015, 12.339], [2.337, 11.952, 11.395], [11.872, 11.026, 10.26], [3.715, 1.636, 3.102], [2.718, 8.437, 4.262], [3.412, 6.921, 0.808], [0.089, 9.821, 1.414], [2.554, 2.388, 1.069], [8.074, 9.449, 9.544], [1.698, 8.443, 0.324], [1.405, 5.848, 1.889], [3.422, 5.959, 2.774], [9.107, 7.661, 8.338]], "Si": [[3.81, 4.558, 3.078], [3.79, 3.213, 1.091], [2.571, 3.324, 4.629], [2.883, 9.254, 7.783], [6.702, 8.324, 4.224], [8.818, 2.914, 4.062], [9.514, 5.175, 4.764], [8.098, 3.877, 10.953], [3.968, 7.717, 10.762], [6.204, 0.186, 2.75], [0.887, 11.404, 5.346], [9.581, 5.348, 7.116], [3.65, 11.408, 11.828], [3.15, 1.463, 7.113], [4.916, 9.935, 10.57], [11.718, 5.27, 11.873], [2.982, 0.156, 5.091], [6.869, 10.281, 5.504], [9.76, 2.98, 7.417], [8.664, 1.366, 9.332], [10.724, 2.294, 9.637], [6.312, 3.965, 8.502], [6.27, 1.242, 6.288], [9.036, 2.753, 0.482], [0.325, 8.451, 0.897], [4.914, 10.463, 8.282], [8.603, 1.483, 5.979], [11.443, 9.378, 7.466], [12.157, 11.961, 9.116], [8.327, 11.607, 2.42], [11.997, 2.678, 6.54], [11.247, 7.569, 11.615], [11.587, 5.154, 3.662], [0.519, 6.819, 2.597], [11.458, 5.686, 8.494], [8.766, 7.236, 3.902], [8.969, 10.994, 4.654], [3.558, 4.749, 11.654], [1.258, 2.29, 8.198], [4.655, 6.603, 8.765], [5.33, 6.924, 5.365], [10.198, 11.433, 7.715], [10.159, 9.133, 3.757], [8.965, 6.04, 1.875], [6.913, 7.796, 6.936], [10.561, 4.338, 1.3], [1.454, 5.299, 8.916], [5.05, 0.557, 8.237], [4.123, 4.343, 9.354], [5.554, 3.485, 6.232], [10.298, 4.48, 10.204], [5.326, 11.976, 4.82], [6.72, 5.247, 2.047], [3.457, 7.178, 6.741], [12.164, 9.222, 5.126], [7.387, 2.994, 2.088], [1.492, 7.63, 4.56], [1.989, 7.696, 9.414], [1.028, 10.69, 7.558], [9.031, 7.586, 0.104], [0.688, 4.462, 5.338], [10.876, 1.95, 3.268], [9.28, 9.584, 1.472], [7.004, 6.162, 9.11], [11.569, 0.728, 5.184], [7.286, 6.15, 11.537], [9.881, 0.777, 1.465], [5.806, 4.913, 4.286], [5.536, 0.434, 11.525], [1.335, 4.274, 11.071], [11.906, 7.868, 9.309], [5.608, 1.7, 1.163]]}}, "structure_relaxed_by_dft": {"cubic_cell_side_angstrom": 12.36, "positions_angstrom": {"B": [[6.83, 10.567, 11.292], [7.831, 10.467, 8.52], [1.856, 6.228, 6.15], [11.905, 3.529, 2.719], [2.492, 4.733, 6.519], [2.629, 3.829, 8.071], [6.727, 9.789, 7.451], [5.884, 6.471, 0.638], [1.291, 2.232, 10.452], [8.48, 11.908, 8.961], [8.21, 10.65, 10.237], [5.585, 1.729, 9.826], [7.024, 2.74, 9.724], [0.083, 1.456, 9.653], [9.829, 12.241, 5.934], [2.698, 1.488, 3.637], [8.511, 6.849, 7.823], [4.269, 6.465, 0.032], [3.44, 3.365, 6.48]], "H": [[3.571, 11.015, 0.846], [0.585, 3.502, 2.114], [6.719, 11.991, 11.376], [10.912, 0.084, 0.495], [10.4, 10.268, 0.708], [7.554, 11.987, 8.133], [9.319, 10.491, 10.689], [4.432, 2.348, 10.046], [2.396, 1.765, 10.592], [6.161, 7.54, 1.181], [0.967, 6.568, 6.903], [1.756, 1.284, 2.909], [6.961, 10.345, 0.111], [2.35, 11.786, 11.252], [11.937, 10.922, 10.257], [3.751, 1.632, 3.048], [2.695, 8.372, 4.232], [3.419, 6.886, 0.789], [0.191, 9.891, 1.407], [2.522, 2.377, 1.063], [8.146, 9.553, 9.515], [1.807, 8.443, 0.371], [1.303, 5.814, 1.878], [3.299, 5.988, 2.798], [9.219, 7.691, 8.331]], "Si": [[3.697, 4.59, 3.098], [3.754, 3.208, 1.146], [2.507, 3.28, 4.603], [2.931, 9.302, 7.883], [6.703, 8.299, 4.396], [8.815, 2.855, 4.103], [9.447, 5.133, 4.844], [8.112, 3.958, 11.019], [4.03, 7.632, 10.745], [6.203, 0.13, 2.685], [0.91, 11.351, 5.337], [9.647, 5.322, 7.153], [3.686, 11.368, 11.76], [3.085, 1.356, 7.028], [5.022, 9.875, 10.576], [11.77, 5.252, 11.897], [2.982, 0.094, 5.011], [6.857, 10.351, 5.488], [9.655, 2.963, 7.482], [8.594, 1.503, 9.329], [10.681, 2.317, 9.676], [6.222, 4.196, 8.407], [6.235, 1.26, 6.26], [9.007, 2.779, 0.529], [0.419, 8.51, 0.913], [4.976, 10.517, 8.316], [8.564, 1.456, 6.015], [11.397, 9.342, 7.55], [12.105, 11.89, 9.119], [8.386, 11.626, 2.403], [11.825, 2.568, 6.568], [11.331, 7.582, 11.672], [11.22, 5.435, 3.345], [0.552, 6.883, 2.605], [11.513, 5.709, 8.529], [8.77, 7.228, 3.986], [8.964, 11.002, 4.649], [3.567, 4.695, 11.682], [1.225, 2.282, 8.111], [4.949, 6.78, 8.684], [5.246, 6.922, 5.34], [10.115, 11.382, 7.732], [10.167, 9.128, 3.836], [8.995, 6.082, 1.937], [6.92, 7.819, 7.101], [10.616, 4.3, 1.304], [1.471, 5.301, 8.932], [5.009, 0.586, 8.189], [4.112, 3.91, 9.487], [5.478, 3.499, 6.205], [10.323, 4.518, 10.223], [5.317, 11.991, 4.767], [6.727, 5.24, 2.117], [3.495, 7.239, 6.834], [12.189, 9.16, 5.206], [7.383, 2.985, 2.148], [1.512, 7.538, 4.636], [2.014, 7.625, 9.446], [1.037, 10.668, 7.555], [9.111, 7.614, 0.147], [0.234, 3.594, 4.632], [10.844, 1.864, 3.263], [9.37, 9.586, 1.543], [7.192, 6.249, 9.174], [11.54, 0.626, 5.19], [7.355, 6.219, 11.588], [9.921, 0.774, 1.369], [5.722, 4.91, 4.279], [5.443, 0.583, 11.478], [1.348, 4.234, 11.069], [11.959, 7.877, 9.378], [5.581, 1.715, 1.179]]}}, "run_times": ["melt and quenches on learned NEPs in LAMMPS, and an anneal on PET-MAD-S 1.6, 6 runs (116 to 121 atoms): 2,674 to 2,885 s each on 4 vCPUs (Intel Xeon).", "r²SCAN+rVV10 relaxation in VASP, 6 runs (116 to 121 atoms): 628 to 1,470 s each on 16 vCPUs (AMD EPYC, Intel Xeon).", "r²SCAN response to a field in VASP, 2 runs (121 atoms): 993 to 2,422 s each on 16 vCPUs (AMD EPYC, Intel Xeon).", "r²SCAN+rVV10 force constants in VASP, 2 runs (121 atoms): 473 to 879 s each on 16 vCPUs (AMD EPYC).", "r²SCAN+rVV10 elastic constants in VASP, 6 runs (116 to 121 atoms): 670 to 1,490 s each on 16 vCPUs (AMD EPYC, Intel Xeon).", "HSE06 levels in VASP, 4 runs (116 to 121 atoms): 56 to 124 s each on 16 vCPUs (AMD EPYC).", "r²SCAN optical spectrum in VASP, 4 runs (116 to 121 atoms): 281 to 433 s each on 16 vCPUs (AMD EPYC, Intel Xeon).", "r²SCAN response to a field in VASP, with no result, 2 runs: 56 to 85 s each on 16 vCPUs (AMD EPYC)."]}